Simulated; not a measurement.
{"formula": "Mg14FeVO16", "space_group": "P4/mmm", "property": "electric field gradients and quadrupole couplings", "method": {"name": "r²SCAN+U (U = 2.5 eV on Fe and 1 eV on V)", "program": "dft", "known_error": "In our tests on 74 crystals, none a known magnet or with a U, 83 quadrupole couplings lay typically 10% from the measured ones, but small ones can be far off, and in four salts with nearly degenerate d orbitals Fe's Mössbauer splittings were mostly 1.6 to 3 times too large."}, "notes": ["The gradients are for atoms at rest. Vzz is the tensor's principal value of largest size. A coupling is the size of eQVzz/h, for the isotope's tabulated quadrupole moment Q (Stone, IAEA, INDC(NDS)-0833, 2021). A site's number counts its element's sites in the structure's order.", "The gradients are those of the magnetic state, whose order, uneven filling of the orbitals or slight distortion can give a site a gradient or an asymmetry that the structure's symmetry forbids. Where it makes a site's atoms differ, the largest is given. An NQR line leaves out the hyperfine field of that order, which would split it.", "The remaining notes are on the crystal's structure and ground state.", "In our tests on oxides, the gap in r²SCAN with a U missed measured ones by 0.5 eV on average, and was about as often too wide as too narrow.", "r²SCAN+U can choose the wrong magnetic order, or give one to a crystal that really has none."], "caution": "Some of these results are doubtful; see the notes after them.", "values": {"sites": {"Mg1": {"Vzz_1e21_V_per_m2": -0.29, "asymmetry": 0.92, "isotope": "25Mg", "quadrupole_coupling_size_MHz": 1.38, "highest_NQR_line_MHz": 0.368}, "Mg2": {"Vzz_1e21_V_per_m2": 0.23, "asymmetry": 0.18, "isotope": "25Mg", "quadrupole_coupling_size_MHz": 1.09, "highest_NQR_line_MHz": 0.324}, "Mg3": {"Vzz_1e21_V_per_m2": 0.162, "asymmetry": 0.62, "isotope": "25Mg", "quadrupole_coupling_size_MHz": 0.779, "highest_NQR_line_MHz": 0.22}, "Mg4": {"Vzz_1e21_V_per_m2": -0.153, "asymmetry": 0.08, "isotope": "25Mg", "quadrupole_coupling_size_MHz": 0.736, "highest_NQR_line_MHz": 0.22}, "Fe": {"Vzz_1e21_V_per_m2": 19.1, "asymmetry": 0.0}, "V": {"Vzz_1e21_V_per_m2": -1.04, "asymmetry": 0.0, "Vzz_axis": "along c (towards a neighbouring O)", "isotope": "51V", "quadrupole_coupling_size_MHz": 1.31, "highest_NQR_line_MHz": 0.28}, "O1": {"Vzz_1e21_V_per_m2": 2.53, "asymmetry": 0.0, "isotope": "17O", "quadrupole_coupling_size_MHz": 1.57, "highest_NQR_line_MHz": 0.471}, "O2": {"Vzz_1e21_V_per_m2": 1.56, "asymmetry": 0.0, "isotope": "17O", "quadrupole_coupling_size_MHz": 0.968, "highest_NQR_line_MHz": 0.29}, "O3": {"Vzz_1e21_V_per_m2": -0.29, "asymmetry": 0.44, "isotope": "17O", "quadrupole_coupling_size_MHz": 0.182, "highest_NQR_line_MHz": 0.053}, "O4": {"Vzz_1e21_V_per_m2": 0.168, "asymmetry": 0.53, "isotope": "17O", "quadrupole_coupling_size_MHz": 0.104, "highest_NQR_line_MHz": 0.03}, "O5": {"Vzz_1e21_V_per_m2": 1.04, "asymmetry": 0.9, "isotope": "17O", "quadrupole_coupling_size_MHz": 0.641, "highest_NQR_line_MHz": 0.172}, "O6": {"Vzz_1e21_V_per_m2": 0.87, "asymmetry": 0.02, "isotope": "17O", "quadrupole_coupling_size_MHz": 0.541, "highest_NQR_line_MHz": 0.162}}}, "structure": {"cell": {"a": 8.462, "c": 4.21}, "sites": [["Mg", "2e", 0, 0.5, 0.5], ["Mg", "4k", 0.2494, 0.2494, 0.5], ["Mg", "4l", 0.2526, 0, 0], ["Mg", "4n", 0.2494, 0.5, 0], ["Fe", "1b", 0, 0, 0.5], ["V", "1d", 0.5, 0.5, 0.5], ["O", "1a", 0, 0, 0], ["O", "1c", 0.5, 0.5, 0], ["O", "2f", 0, 0.5, 0], ["O", "4j", 0.2497, 0.2497, 0], ["O", "4m", 0.2556, 0, 0.5], ["O", "4o", 0.2459, 0.5, 0.5]], "relaxed_in": "r²SCAN+U (U = 2.5 eV on Fe and 1 eV on V)", "starting_structure": "a calculated one from the Materials Project"}, "ground_state": {"method": "r²SCAN+U", "program": "dft", "energy_above_hull_meV_per_atom": 30, "magnetic_order": "antiferromagnetic"}, "notes_on_the_results": {"notes": ["By Löwdin's projections, V's d orbitals hold 3.72 electrons, and dxy + dx²−y² − (dxz + dyz)/2 − dz² is −0.01, with z along the axis of Vzz. These counts move charge from anions to cations, so they compare only between sites with like neighbours, and to about 0.03 electron. A positive imbalance makes Vzz more positive, but uneven p orbitals, which aren't counted, often outweigh it.", "Where the asymmetry is near 1, Vzz's sign and axis say little.", "The remaining notes are on the crystal's structure and ground state.", "The lowest calculated mixture of competing phases rests on the fitted energy of Fe, with which that metal's compounds are usually off by 0.1 eV for each of its atoms, and seldom by over 0.3. Alloys and other metal-rich compounds of Fe are left out in r²SCAN+U, and one of them might lower the mixture.", "The electrons with a U may settle in several states, and this is the lowest that a search found in this cell."]}, "run_times": {"this_property": ["r²SCAN+U single point with electric field gradients (64 atoms, 5×5×5 k-mesh, spin-polarised): 69 s on 16 vCPUs (Intel Xeon).", "r²SCAN+U single point (64 atoms, 5×5×5 k-mesh, spin-polarised): 75 s on 16 vCPUs (AMD EPYC).", "Together these used 38 vCPU-minutes."]}}